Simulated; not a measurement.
{"formula": "CuPdSe2", "space_group": "P-1", "property": "plasma frequency and Fermi velocity", "method": {"name": "r²SCAN", "program": "The DFT code and BoltzTraP2 26.3.1", "known_error": "In our tests on 28 metals, its plasma frequencies missed the measured ones by 13% in the median and were mostly too high, most of all in the magnets Fe and FeSn, at 1.7 and 2.6 times the measured."}, "notes": ["BoltzTraP2 interpolated the bands from 651 irreducible k-points. The sums over the Fermi surface are at 300 K, without spin–orbit coupling. The plasma frequency is Drude's, unscreened. All electrons are taken to have one mean free path λ, which isn't calculated. Correlations that make electrons heavier are left out."], "structure": {"cell": {"a": 5.196, "b": 5.699, "c": 6.122, "alpha": 84.51, "beta": 68.6, "gamma": 82.19}, "sites": [["Cu", "2i", 0.2089, 0.119, 0.5136], ["Pd", "1a", 0, 0, 0], ["Pd", "1h", 0.5, 0.5, 0.5], ["Se", "2i", 0.0268, 0.692, 0.7304], ["Se", "2i", 0.4496, 0.148, 0.7691]], "relaxed_in": "r²SCAN", "starting_structure": "a calculated one from the Alexandria database"}, "values": {"plasma_frequency_eV": 1.91, "rms_fermi_velocity_1e5_m_per_s": 2.58, "resistivity_times_mean_free_path_1e-16_ohm_m2": 38.0, "lowest_plasma_frequency_eV": 1.22, "highest_plasma_frequency_eV": 2.36, "resistivity_times_mean_free_path_along_best_axis_1e-16_ohm_m2": 27.7, "resistivity_times_mean_free_path_along_worst_axis_1e-16_ohm_m2": 80.8}, "ground_state": {"method": "r²SCAN", "program": "dft", "energy_above_hull_meV_per_atom": 114, "magnetic_order": "none"}, "notes_on_the_results": {"notes": ["The plasma frequency is 2.36 eV at 17° from [1−1−1], 1.96 at 11° from [01−1] and 1.22 at 9° from [110], with a root mean square of 1.91. On their own k-mesh, these sums have 0.44 states per eV and atom at the Fermi level.", "The resistivity times λ is 27.7 × 10⁻¹⁶ Ω m² at 15° from [1−1−1], 32.9 at 8° from [01−1] and 80.8 at 12° from [110], with a harmonic mean of 38.0."]}, "run_times": {"this_property": ["r²SCAN single point with band energies, 3 runs (8 atoms, 280 k-points): from 27 s (bands at 320 k-points) to 42 s (bands at 242 k-points) on 16 vCPUs (Intel Xeon), summing to 99 s.", "BoltzTraP2, band interpolation and Boltzmann transport, 2 runs (8 atoms, 5 bands): 3 s (242 irreducible k-points) and 3 s (651 irreducible k-points) on 4 vCPUs (AMD EPYC).", "Together these used 27 vCPU-minutes."]}}